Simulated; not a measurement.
{"material": "amorphous SiO₂/largely crystalline HfO₂ with an oxide layer of 75% Sc and 25% Y", "family": "dipole layers between amorphous silica and largely crystalline hafnia", "design": {"dopant": "Y", "codopant": "Sc", "share": 75}, "added_cations_1e14_per_cm2": {"Sc": 5.44, "Y": 1.81}, "method": "Learned potentials made this structure. NEP89 quenched the two films, and PET-MAD relaxed them, and then, with every mass set to 25 u, melted the middle of the stack at 5000 K, held it at 3200 K for 4.5 ps, cooled it to 1400 K in 9 ps and then to 100 K, and relaxed it. r²SCAN at 500 eV (PAW, Γ point, dipole correction) then relaxed it for up to 12 steps, towards 0.12 eV/Å. Atoms tagged 0 stayed where the potentials put them, and those tagged 2 moved as one body. The undoped stacks' and crystalline oxides' values were calculated beforehand in the DFT code, with the same PAW files. A threshold shift is the vacuum step of a blank, which is the same stack with a layer of HfO₂, less this stack's.", "check_against_measurements": "This method missed its check: for six elements, differences between mean shifts were 0.32 V off, where 0.25 was allowed and predicting no change gives 0.44. That supports a large change's direction, and not its size. The other quantities are unchecked. Measured with Sc alone, in other stacks: −0.05 V for a whole film of its oxide, with fixed charge taken out (Adachi et al., ECS Transactions 11(4), 157, 2007). Measured with Y alone, in other stacks: −0.14 V for 0.1 nm of its oxide, and −0.22 V for 0.7 nm (Zheng et al., IEEE Transactions on Electron Devices, 2022).", "limits": "There is no silicon channel, gate metal or fixed charge, and the layer was put at the interface by hand. The potentials have no explicit long-range electrostatics. PET-MAD's energies favour large dipoles more than r²SCAN's do, so it probably exaggerates differences between layers. The slab's free faces can set its gap. The melt's height is fixed by an assumed volume for each oxide, which the added thickness mostly repeats.", "note": "This is one small glass. Its step scatters from glass to glass by 0.6 to 1.2 V, depending on the layer, so only the mean of many is a prediction. A state's shares are as the DFT code divides it among the atoms, and another division would give other shares.", "zero_of_the_shifts": "The blank only adds HfO₂ to HfO₂, which should shift nothing, yet its vacuum step lies 0.26 ± 0.05 V from that of the stack with no layer, for an unknown cause. So the zero of these shifts is unsure by about that much, and those from the blank were mostly more negative than the measured ones. This layer's mean shift is negative from the blank and positive from the stack with no layer, so the calculation doesn't show which way it moves a threshold.", "threshold_shift_of_all_cells_V": {"mean": -0.136, "standard_error": 0.066, "cells": 128, "mean_from_the_stack_with_no_layer": 0.129}, "r2SCAN": {"vacuum_step_hafnia_less_silica_eV": -1.341, "slab_gap_eV": 4.327, "highest_filled_state_shares": {"O": 0.94, "Si": 0.0, "Hf": 0.05, "Sc": 0.0, "Y": 0.01}, "lowest_empty_state_shares": {"O": 0.35, "Si": 0.02, "Hf": 0.16, "Sc": 0.46, "Y": 0.01}, "threshold_shift_V": 0.425, "largest_force_left_eV_per_angstrom": 0.14, "dopants": {"Sc": {"effective_coordination_number": 4.4, "oxygen_bond_angstrom": 2.057, "share_of_its_oxygens_on_Si": 0.74, "share_of_its_oxygens_on_Hf": 0.35}, "Y": {"effective_coordination_number": 5.78, "oxygen_bond_angstrom": 2.278, "share_of_its_oxygens_on_Si": 0.57, "share_of_its_oxygens_on_Hf": 0.5}}, "Si_O_Si_bridges": 38, "oxygens_on_one_Si": 20, "O_O_bonds": 0}, "structure_from_the_learned_potentials": {"cell_angstrom": [10.5, 10.5, 29.0], "elements": "O O O O O O O O O O Si O O Si O Si O Si Si Si O O Si O Si Si O O O O O O O O O Si Si Si Si O O O O Si Si Si Si O O O O O O Si O Si Si Si O Si Si O O O Si O O O O O O O O O Hf O O Hf O O O O Hf Hf O Hf Hf O O O O O O O Hf Hf Hf O O O Hf O O O O Hf O O O O O Hf Hf O O O O Hf O O O Hf Hf O O Hf Hf O O O Hf O Hf O O Hf Hf O Hf O Hf O O O O O O O O O O Sc O O O O Sc Sc Sc Y Sc Sc Y O", "tags": "11111101011001100110110011000111111010000000110010101101010001010100000021221212222211112112111112211221111222121222221121212211222221111121221111111111111111111111", "positions_angstrom": [[1.3, 5.472, 9.99], [7.436, 8.087, 15.276], [10.308, 6.548, 13.491], [1.86, 0.35, 8.942], [4.927, 7.576, 15.113], [4.066, 10.398, 14.645], [4.453, 9.65, 6.86], [2.746, 1.936, 11.171], [8.537, 1.467, 6.412], [10.124, 7.273, 10.932], [2.495, 5.66, 11.082], [7.376, 3.233, 5.099], [0.946, 4.693, 7.101], [7.905, 2.541, 14.851], [5.762, 0.047, 10.613], [6.876, 3.673, 9.022], [5.668, 2.308, 6.624], [5.357, 9.321, 11.594], [1.73, 1.63, 9.978], [7.638, 4.477, 6.14], [7.129, 4.534, 10.367], [6.995, 2.089, 9.457], [7.037, 1.801, 5.884], [3.736, 7.984, 8.919], [1.854, 2.926, 15.354], [0.302, 10.406, 9.376], [4.227, 7.091, 6.513], [0.634, 2.072, 6.692], [2.06, 8.692, 6.994], [0.714, 9.028, 12.774], [8.712, 2.27, 16.246], [3.958, 5.901, 10.462], [1.98, 6.853, 12.036], [0.448, 0.823, 10.754], [9.586, 4.819, 11.31], [10.15, 5.696, 7.124], [0.461, 7.5, 12.355], [1.544, 3.213, 7.43], [5.978, 0.838, 9.271], [6.539, 0.26, 5.507], [0.088, 8.867, 8.826], [5.784, 6.479, 8.489], [7.687, 3.846, 7.638], [4.573, 2.698, 7.75], [6.506, 6.8, 14.994], [4.83, 7.056, 9.689], [0.469, 8.68, 7.244], [9.09, 5.178, 5.999], [5.682, 7.902, 10.795], [5.279, 3.87, 8.664], [3.896, 5.25, 14.834], [10.352, 9.984, 6.468], [6.106, 9.721, 12.958], [3.055, 2.803, 12.511], [9.738, 0.863, 8.599], [3.442, 6.735, 15.152], [5.798, 6.813, 6.882], [10.192, 5.822, 10.151], [4.536, 1.378, 8.706], [9.944, 0.983, 6.998], [3.575, 8.362, 7.33], [5.026, 2.57, 17.909], [6.461, 5.6, 6.053], [2.516, 4.332, 12.095], [6.073, 9.755, 6.723], [4.526, 2.436, 12.968], [9.519, 5.755, 8.618], [6.605, 8.215, 6.571], [3.15, 3.108, 7.089], [6.627, 10.364, 8.139], [1.504, 2.949, 9.018], [10.481, 7.232, 6.727], [4.669, 1.299, 22.084], [1.017, 0.32, 18.43], [1.166, 8.02, 23.474], [1.164, 9.274, 21.89], [6.411, 7.929, 19.958], [6.415, 5.436, 22.373], [6.395, 10.46, 20.126], [1.169, 6.548, 22.086], [6.415, 4.061, 23.843], [8.163, 9.276, 21.891], [9.916, 5.437, 22.373], [4.668, 2.768, 23.475], [2.797, 2.771, 19.4], [1.168, 3.872, 19.789], [4.68, 9.347, 16.29], [6.721, 2.616, 19.659], [8.166, 6.551, 22.083], [1.094, 1.851, 16.328], [2.933, 10.378, 20.264], [1.169, 4.023, 21.894], [4.685, 10.411, 18.203], [2.666, 6.82, 16.581], [9.981, 1.141, 17.424], [1.124, 9.327, 19.785], [4.626, 9.059, 19.779], [2.918, 1.621, 23.901], [2.916, 4.062, 23.852], [9.992, 9.954, 16.154], [8.29, 3.844, 19.775], [9.911, 1.622, 23.901], [2.918, 6.872, 23.901], [6.355, 5.159, 20.12], [9.93, 5.148, 20.308], [6.384, 1.049, 18.339], [2.742, 9.69, 16.724], [6.416, 9.312, 23.849], [8.167, 1.304, 22.075], [4.666, 6.551, 22.082], [1.933, 2.459, 13.712], [9.914, 0.186, 22.374], [4.715, 3.771, 19.636], [6.415, 6.87, 23.9], [9.916, 6.872, 23.899], [4.672, 9.275, 21.888], [4.663, 4.024, 21.892], [2.916, 0.186, 22.373], [9.89, 7.887, 20.173], [6.387, 5.84, 16.33], [1.165, 1.299, 22.09], [2.93, 6.428, 18.523], [4.668, 8.02, 23.473], [9.871, 10.369, 20.33], [2.916, 9.313, 23.842], [8.166, 2.77, 23.47], [6.505, 6.511, 18.447], [4.592, 5.168, 18.16], [8.166, 4.028, 21.888], [6.421, 1.619, 23.898], [8.165, 8.021, 23.474], [9.915, 4.064, 23.845], [6.418, 0.184, 22.373], [3.001, 5.138, 20.232], [9.977, 2.793, 19.086], [9.873, 6.572, 18.733], [8.223, 9.169, 19.774], [1.029, 4.281, 15.294], [1.166, 2.772, 23.478], [6.332, 2.925, 15.135], [2.917, 5.434, 22.378], [9.911, 9.313, 23.846], [8.222, 7.747, 18.199], [8.255, 5.22, 18.347], [8.261, 0.215, 18.244], [2.872, 7.922, 19.808], [6.789, 6.027, 13.611], [1.14, 5.345, 18.421], [4.827, 7.82, 17.973], [8.581, 3.597, 13.753], [0.801, 7.956, 18.072], [4.982, 4.06, 16.118], [2.472, 7.872, 14.479], [3.328, 2.846, 16.016], [7.74, 1.041, 14.172], [6.321, 0.062, 16.312], [5.601, 0.971, 13.883], [2.607, 9.49, 13.279], [7.674, 4.874, 12.207], [0.18, 4.467, 13.375], [1.222, 8.627, 16.243], [8.086, 9.9, 15.409], [2.913, 1.297, 17.75], [3.753, 9.327, 11.813]]}, "structure_after_r2SCAN": {"cell_angstrom": [10.5, 10.5, 29.0], "elements": "O O O O O O O O O O Si O O Si O Si O Si Si Si O O Si O Si Si O O O O O O O O O Si Si Si Si O O O O Si Si Si Si O O O O O O Si O Si Si Si O Si Si O O O Si O O O O O O O O O Hf O O Hf O O O O Hf Hf O Hf Hf O O O O O O O Hf Hf Hf O O O Hf O O O O Hf O O O O O Hf Hf O O O O Hf O O O Hf Hf O O Hf Hf O O O Hf O Hf O O Hf Hf O Hf O Hf O O O O O O O O O O Sc O O O O Sc Sc Sc Y Sc Sc Y O", "tags": "11111101011001100110110011000111111010000000110010101101010001010100000021221212222211112112111112211221111222121222221121212211222221111121221111111111111111111111", "positions_angstrom": [[1.366, 5.637, 9.786], [7.684, 7.853, 14.84], [10.55, 6.848, 13.75], [1.85, 0.343, 8.817], [5.172, 7.356, 14.558], [4.066, 10.6, 14.261], [4.453, 9.65, 6.86], [2.927, 1.734, 11.014], [8.537, 1.467, 6.412], [10.137, 7.255, 10.987], [2.512, 5.59, 10.933], [7.376, 3.233, 5.099], [0.946, 4.693, 7.101], [8.145, 2.401, 14.507], [5.916, 0.093, 10.667], [6.876, 3.673, 9.022], [5.668, 2.308, 6.624], [5.476, 9.28, 11.524], [1.796, 1.582, 9.894], [7.638, 4.477, 6.14], [7.213, 4.592, 10.261], [6.986, 2.101, 9.466], [7.037, 1.801, 5.884], [3.736, 7.984, 8.919], [1.89, 2.74, 15.022], [0.318, 10.407, 9.342], [4.227, 7.091, 6.513], [0.634, 2.072, 6.692], [2.06, 8.692, 6.994], [0.858, 9.068, 12.578], [8.773, 2.007, 15.94], [3.993, 5.974, 10.494], [1.835, 6.492, 12.105], [0.54, 0.791, 10.722], [9.762, 4.784, 11.231], [10.15, 5.696, 7.124], [0.534, 7.535, 12.348], [1.544, 3.213, 7.43], [5.978, 0.838, 9.271], [6.539, 0.26, 5.507], [0.088, 8.867, 8.826], [5.784, 6.479, 8.489], [7.687, 3.846, 7.638], [4.573, 2.698, 7.75], [6.72, 6.629, 14.516], [4.862, 7.085, 9.672], [0.469, 8.68, 7.244], [9.09, 5.178, 5.999], [5.808, 7.905, 10.701], [5.279, 3.87, 8.664], [4.039, 5.119, 14.045], [10.352, 9.984, 6.468], [6.21, 9.539, 12.933], [3.178, 2.737, 12.274], [9.738, 0.863, 8.599], [3.649, 6.611, 14.445], [5.798, 6.813, 6.882], [10.253, 5.861, 10.096], [4.536, 1.378, 8.706], [9.944, 0.983, 6.998], [3.575, 8.362, 7.33], [5.094, 2.129, 17.335], [6.461, 5.6, 6.053], [2.532, 4.158, 11.728], [6.073, 9.755, 6.723], [4.663, 2.512, 12.769], [9.519, 5.755, 8.618], [6.605, 8.215, 6.571], [3.15, 3.108, 7.089], [6.627, 10.364, 8.139], [1.504, 2.949, 9.018], [10.481, 7.232, 6.727], [4.798, 0.9, 21.365], [1.167, -0.04, 17.849], [1.295, 7.621, 22.755], [1.293, 8.875, 21.172], [6.517, 7.549, 19.302], [6.544, 5.037, 21.654], [6.503, 10.076, 19.424], [1.298, 6.15, 21.367], [6.544, 3.662, 23.125], [8.292, 8.877, 21.172], [10.045, 5.038, 21.655], [4.797, 2.37, 22.756], [2.916, 2.395, 18.809], [1.314, 3.543, 19.088], [4.662, 9.152, 15.542], [6.914, 2.225, 18.949], [8.295, 6.153, 21.365], [1.19, 1.557, 15.868], [3.091, 9.988, 19.539], [1.298, 3.624, 21.175], [4.838, 9.983, 17.474], [2.749, 6.508, 15.797], [10.098, 0.747, 16.946], [1.241, 8.894, 19.07], [4.723, 8.66, 19.068], [3.047, 1.222, 23.182], [3.045, 3.663, 23.133], [10.106, 9.73, 15.488], [8.448, 3.457, 19.057], [10.04, 1.224, 23.182], [3.047, 6.474, 23.183], [6.468, 4.766, 19.427], [10.067, 4.781, 19.597], [6.51, 0.68, 17.655], [2.753, 9.36, 16.095], [6.544, 8.914, 23.13], [8.296, 0.905, 21.356], [4.795, 6.152, 21.363], [2.023, 2.332, 13.398], [10.043, -0.213, 21.656], [4.821, 3.385, 18.947], [6.544, 6.471, 23.182], [10.045, 6.473, 23.181], [4.801, 8.876, 21.17], [4.792, 3.625, 21.174], [3.045, -0.212, 21.655], [10.037, 7.498, 19.477], [6.526, 5.568, 15.736], [1.294, 0.9, 21.372], [3.08, 6.08, 17.757], [4.797, 7.621, 22.754], [9.956, 9.994, 19.589], [3.045, 8.914, 23.124], [8.295, 2.371, 22.751], [6.628, 6.132, 17.82], [4.706, 4.759, 17.426], [8.295, 3.629, 21.169], [6.55, 1.22, 23.179], [8.294, 7.622, 22.756], [10.044, 3.665, 23.126], [6.547, -0.215, 21.654], [3.15, 4.795, 19.504], [10.145, 2.406, 18.472], [10.0, 6.2, 18.02], [8.326, 8.765, 19.072], [1.041, 4.077, 15.087], [1.295, 2.373, 22.759], [6.55, 2.795, 14.68], [3.046, 5.035, 21.659], [10.04, 8.915, 23.127], [8.322, 7.343, 17.559], [8.386, 4.836, 17.649], [8.335, -0.273, 17.499], [2.933, 7.533, 19.084], [7.015, 5.914, 13.119], [1.283, 5.014, 17.725], [4.878, 7.381, 17.354], [8.891, 3.54, 13.584], [0.843, 7.626, 17.308], [5.038, 3.924, 15.439], [2.934, 7.993, 13.903], [3.362, 2.798, 15.652], [7.973, 1.005, 13.654], [6.367, -0.074, 15.567], [5.805, 0.994, 13.638], [2.678, 9.823, 12.938], [7.858, 4.568, 12.049], [0.396, 4.683, 13.255], [1.193, 8.279, 15.454], [8.185, 9.714, 14.768], [3.043, 0.915, 17.18], [3.864, 9.347, 11.585]]}, "run_times": ["melt and quench of 2 cells with the learned potential PET-MAD, 64 runs (164 atoms): 3,015 to 5,520 s each on 4 vCPUs (AMD EPYC, Intel Xeon).", "r²SCAN relaxation, 128 runs (164 atoms): 101 to 997 s each on 16 vCPUs (AMD EPYC, Intel Xeon).", "HSE06 single point, 4 runs (164 atoms): 421 to 898 s each on 16 vCPUs (AMD EPYC, Intel Xeon)."]}